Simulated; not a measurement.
{"formula": "Cu2SiS3", "space_group": "Cc", "property": "electronic permittivity and Born charges", "method": {"name": "HSE06 perturbation theory, with the ions held, on the structure from r²SCAN", "program": "dft", "known_error": "In our tests of HSE06 on 19 crystals without moments, the electronic permittivity was typically 2% from the measured one, and at worst 35% too low."}, "notes": ["Those differ slightly, which adds to the error of any difference between the runs, and can by itself fail a check.", "The indices and the reflectance, at normal incidence, hold well below the gap and above the vibrations, and the polarisability is by Clausius and Mossotti's relation. A single permittivity is a mean over directions, and the single index and the reflectance follow from the mean electronic permittivity. The principal indices are listed lowest first, and the birefringence is their spread.", "Tensors have x along a and y in the plane of a and b, and a Born tensor is that of the atom at its site's listed position, with a row for each direction of the field. An element's sites are numbered in the structure's order.", "The structure's stability wasn't tested in HSE06.", "The remaining notes are on the crystal's structure and ground state.", "A crystal with this formula and space group has been made, but this one began from another, predicted structure, and needn't have the same arrangement of atoms.", "r²SCAN puts Cu's and Ag's filled d levels too high, so such a compound's gap is typically 0.6 to 1.1 eV too narrow, and can close."], "caution": "Some of these results are doubtful; see the notes after them.", "structure": {"cell": {"a": 10.975, "b": 6.319, "c": 7.01, "beta": 120.54}, "sites": [["Cu", "4a", 0, 0.0807, 0], ["Cu", "4a", 0.1671, 0.4139, 0.5263], ["Si", "4a", 0.3163, 0.0831, 0.9914], ["S", "4a", 0.1274, 0.0865, 0.3744], ["S", "4a", 0.2924, 0.4044, 0.9005], ["S", "4a", 0.4456, 0.0746, 0.3682]], "relaxed_in": "r²SCAN", "starting_structure": "a calculated one from the Alexandria database"}, "values": {"electronic_permittivity": 6.68, "refractive_index": 2.58, "principal_refractive_indices": [2.544, 2.581, 2.625], "birefringence": 0.081, "reflectance_below_the_gap": 0.195, "electronic_polarisability_Å3_per_formula_unit": 16.3, "electronic_permittivity_tensor": [[6.48, 0, 0.06], [0, 6.66, 0], [0.06, 0, 6.88]], "born_charges_e": [{"site": "Cu1", "mean": 0.69, "tensor": [[0.71, 0.12, 0.04], [0.02, 0.61, -0.07], [0.12, 0.01, 0.75]]}, {"site": "Cu2", "mean": 0.66, "tensor": [[0.62, 0.1, 0.05], [0.03, 0.67, -0.05], [-0.06, -0.05, 0.7]]}, {"site": "Si", "mean": 3.04, "tensor": [[2.81, 0.18, -0.33], [0.08, 3.13, -0.11], [-0.38, 0.18, 3.18]]}, {"site": "S1", "mean": -1.38, "tensor": [[-1.69, 0.47, -0.33], [0.42, -1.29, 0.22], [-0.32, 0.28, -1.17]]}, {"site": "S2", "mean": -1.42, "tensor": [[-1.01, -0.07, 0.04], [-0.05, -2.11, 0.39], [-0.03, 0.23, -1.13]]}, {"site": "S3", "mean": -1.59, "tensor": [[-1.45, -0.42, 0.52], [-0.52, -1.0, 0.48], [0.67, 0.38, -2.33]]}]}, "ground_state": {"method": "r²SCAN", "program": "dft", "energy_above_hull_meV_per_atom": 22, "magnetic_order": "none"}, "notes_on_the_results": {"notes": ["The field's first k-mesh was too coarse, so HSE06's response is from a finer one.", "Where the gap without exact exchange is narrow or closed, as it is here, HSE06's electronic permittivity can be far off.", "The remaining notes are on the crystal's structure and ground state.", "Another structure of this formula, one from the Materials Project in space group Cc too but with its atoms arranged differently, lies 16 meV per atom below the crystal."]}, "run_times": {"this_property": ["HSE06 single point (12 atoms, 36 k-points): 29 s on 16 vCPUs (AMD EPYC).", "HSE06 DFPT permittivity and Born charges with their ground state (12 atoms, 36 k-points): 11 min on 16 vCPUs (AMD EPYC).", "HSE06 DFPT permittivity and Born charges with their ground state (12 atoms, 144 k-points): 40 min on 32 vCPUs (AMD EPYC).", "r²SCAN DFPT permittivity and Born charges with their ground state (12 atoms, 36 k-points): 55 s on 16 vCPUs (AMD EPYC).", "r²SCAN DFPT permittivity and Born charges with their ground state (12 atoms, 120 k-points, further k-points of its own for the field's response): 95 s on 16 vCPUs (AMD EPYC).", "Together these used 25 vCPU-hours."]}}